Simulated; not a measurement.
{"formula": "YCoGa5", "space_group": "P4/mmm", "property": "surface energy and work function", "of": {"face": "(0 0 1)", "terminations": ["2 Ga, with Co at 1.27 Å beneath it as cut", "YGa, with 2 Ga at 2.11 Å beneath it as cut"]}, "method": {"name": "r²SCAN on a slab", "program": "dft", "known_error": "In our r²SCAN tests, work functions were 0.2 eV too low on average and up to 0.7 (37 faces of 16 crystals), and five elements' mean surface energies within 21% of measurement; compounds' are untested."}, "notes": ["The surface stress is rough: in our test on one face of a metal, it went from 0.8 to 1.9 N/m with the mesh and the thickness.", "The cut breaks 22.8 Ga–Ga (2.97 Å) and 22.8 Y–Ga (2.97 Å) bonds per nm², for the two new faces together.", "The slab's two sides differ, so its energy and stress are their means, and any pair of numbers is in the order of the terminations.", "The slab is bare and stoichiometric. A learned potential (PET-OMat) chose its cut and starting positions, from which r²SCAN relaxed it, with its middle held. A reconstruction may have been missed, and no other thickness was tried."], "structure": {"cell": {"a": 4.186, "c": 6.761}, "sites": [["Y", "1a", 0, 0, 0], ["Co", "1b", 0, 0, 0.5], ["Ga", "1c", 0.5, 0.5, 0], ["Ga", "4i", 0, 0.5, 0.3123]], "relaxed_in": "r²SCAN", "starting_structure": "a calculated one from the Materials Project", "slab": {"atoms": 14, "thickness_A": 13.5, "surface_cell": {"a": 4.19, "b": 4.19, "gamma": 90.0}}}, "values": {"mean_surface_energy_J_per_m2": 1.13, "work_function_eV": [4.2, 3.38], "mean_tensile_surface_stress_averaged_over_directions_N_per_m": 1.9, "outer_atoms_move_out_from_slab_middle_A": [{"Ga": 0.04}, {"Y": -0.04, "Ga": -0.21}]}, "ground_state": {"method": "r²SCAN", "program": "dft", "energy_above_hull_meV_per_atom": 0, "magnetic_order": "none"}, "run_times": {"this_property": ["The learned potential PET-OMat, first guess at the structure, which DFT may not use (7 atoms): 8 s on 4 vCPUs (AMD EPYC).", "The learned potential PET-OMat, screening and relaxations of candidate slabs, 4 runs (at most 112 atoms): from 41 s (1 face) to 3.6 min (13 faces) on 16 vCPUs (AMD EPYC), summing to 6.2 min.", "r²SCAN relaxation in a fixed cell, 5 runs (cell with vacuum): from 9 s (14 atoms, 81 k-points, 4 steps) to 1.7 min (56 atoms, 27 k-points, 6 steps) on 16 vCPUs (AMD EPYC), summing to 4.7 min.", "r²SCAN single point, 4 runs: from 19 s (7 atoms, 1,690 k-points) to 47 s (7 atoms, 1,729 k-points) on 4 vCPUs (AMD EPYC), summing to 2.2 min.", "r²SCAN single point, 6 runs: from 20 s (14 atoms, 832 k-points) to 88 s (56 atoms, 52 k-points, cell with vacuum) on 16 vCPUs (AMD EPYC), summing to 5.3 min.", "Together these used 4.5 vCPU-hours.", "These runs were for 5 cuts of its faces together."]}}